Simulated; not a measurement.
{"formula": "Ti5Si3", "space_group": "P6_3/mcm", "property": "relaxed structure and formation energy", "method": {"name": "r²SCAN", "program": "dft", "known_error": "On alloys and other crystals with few anions or none in our tests, it missed measured formation enthalpies by 0.05 eV per atom and volumes by 1.5% on average."}, "notes": ["A learned potential took the relaxation's first steps, and DFT finished it. No distortion of lower symmetry was looked for, except any that an order of spins or orbitals brings, so the crystal may be unstable against one.", "The hull is built from a list of measured and predicted phases of these elements, in the same method. Most of those were relaxed by a learned potential and then loosely by DFT, which in a few left the potential's cell as it was.", "In our tests the cohesive energies of 22 transition metals missed by 0.4 eV per atom on average, and a compound carries its elements' errors in proportion.", "The states at the Fermi level are averaged over about 0.1 eV.", "A label such as Ti1 counts that element's sites, in the structure's order.", "The formation energy is relative to ω-Ti (lower in r²SCAN than its usual form) and diamond Si.", "Our list of phases has no other structure of this formula, so none was compared."], "values": {"formation_energy_eV_per_atom": -0.802, "energy_above_hull_meV_per_atom": 0, "cohesive_energy_eV_per_atom": 5.48, "band_gap_eV": 0.0, "states_at_fermi_level_per_eV_per_atom": 0.49, "unenhanced_sommerfeld_coefficient_mJ_per_K2_per_mol_of_atoms": 1.15, "density_g_per_cm3": 4.38, "volume_Å3_per_atom": 15.33, "magnetic_order": "none", "dimensions_of_bonding": 3, "is_polar": false, "nearest_neighbours_Å": {"Ti–Ti": 2.55, "Ti–Si": 2.56}, "neighbours": {"Ti1": "8 Ti (2 at 2.55 and 6 at 3.12 Å) and 6 Si at 2.63 Å", "Ti2": "5 Si (2 at 2.56, 1 at 2.66 and 2 at 2.76 Å) and 10 Ti (4 at 3.12, 4 at 3.16 and 2 at 3.23 Å)", "Si": "9 Ti at 2.56 to 2.76 Å"}, "shortest_distances_of_other_pairs_Å": {"Si–Si": 3.02}, "lowest_mixture_of_other_formulas": [{"formula": "Ti3Si2", "space_group": "P4/mbm", "share_of_atoms": 0.625, "formation_energy_eV_per_atom": -0.796, "structure_is_by_analogy": true}, {"formula": "Ti2Si", "space_group": "I4/mcm", "share_of_atoms": 0.375, "formation_energy_eV_per_atom": -0.714, "structure_is_by_analogy": true}], "energy_above_that_mixture_meV_per_atom": -37}, "measured": ["Measured at an unlisted temperature: a = 7.465 Å and c = 5.162 Å (Journal of Metals 3, 772, 1951; COD 1541130). The relaxed volume is 1.5% smaller. In the measured cell, the relaxed fractional coordinates put every atom within 0.16 Å of its measured place.", "The measured enthalpy of formation is −0.767 ± 0.021 eV per atom, taken here to be of the form with space group P6_3/mcm (quoted by Papadimitriou et al., Science and Technology of Advanced Materials, 2017).", "The measured bulk modulus is 140 GPa, at room temperature, from the elastic constants, on a single crystal (Kishida et al., Acta Materialia, 2010).", "The measured isotropic shear modulus is 96 GPa, at room temperature, from the elastic constants, on a single crystal (Kishida et al., Acta Materialia, 2010).", "The measured isotropic Young's modulus is 234 GPa, at room temperature, from the elastic constants, on a single crystal (Kishida et al., Acta Materialia, 2010).", "The measured hardness is 11.3 GPa, a Vickers hardness (quoted by Tsakiropoulos, Materials, 2018).", "The measured melting point is 2403 K (quoted by Kishida et al., Scientific Reports, 2020).", "The measured linear thermal expansion is 16.64 × 10⁻⁶/K, along c, from 298 to 873 K, by x-ray diffraction, on an arc-melted and annealed alloy (Rodrigues et al., Intermetallics, 2006). Expansion usually quickens as a crystal warms, so a value that takes in higher temperatures tends to lie above the one at 300 K.", "The measured linear thermal expansion is 5.98 × 10⁻⁶/K, in the basal plane, from 298 to 873 K, by x-ray diffraction, on an arc-melted and annealed alloy (Rodrigues et al., Intermetallics, 2006). Expansion usually quickens as a crystal warms, so a value that takes in higher temperatures tends to lie above the one at 300 K.", "The measured elastic constants are C₁₁ = 285 GPa, C₃₃ = 268 GPa and C₄₄ = 93 GPa (quoted by Papadimitriou et al., Science and Technology of Advanced Materials, 2017).", "The measured elastic constants are C₁₂ = 106 GPa, C₁₃ = 53.4 GPa and C₆₆ = 89.3 GPa, at room temperature, by rectangular parallelepiped resonance, on a single crystal (Kishida et al., Acta Materialia, 2010).", "A measured enthalpy of formation is usually for about 298 K, and from the elements in their standard states. It includes zero-point motion and the heat that the compound and its elements take up from 0 K, which a calculated formation energy leaves out.", "Measured: band gap 0 eV (metallic, no gap).", "Measured: density 4.32 g/cm³ (hexagonal, theoretical density).", "Measured: density 4.31 g/cm³ (hexagonal).", "Measured: formation enthalpy -580 kJ/mol, or -0.75 eV/atom (298 K).", "Measured: formation enthalpy -138.6 kcal/mol (298 K).", "Measured: formation enthalpy -579 kJ/mol (hexagonal).", "Measured: volume 15.57 Å³/atom (diffraction)."], "structure": {"cell": {"a": 7.446, "c": 5.109}, "sites": [["Ti", "4d", "1/3", "2/3", 0], ["Ti", "6g", 0.2505, 0, 0.25], ["Si", "6g", 0.608, 0, 0.25]], "relaxed_in": "r²SCAN", "before_relaxation": {"source": "a measured one from the Crystallography Open Database", "space_group": "P6_3/mcm", "cell": {"a": 7.465, "c": 5.162}, "sites": [["Ti", "4d", "1/3", "2/3", 0], ["Ti", "6g", 0.23, 0, 0.25], ["Si", "6g", 0.6, 0, 0.25]]}}, "notes_on_the_results": {"notes": ["The relaxed crystal is itself among the listed phases, one from the Materials Project, and the Materials Project or the COD lists a sample in its space group.", "No lower state came from starting with parallel or opposed spins."]}, "run_times": {"relaxation_and_ground_state": ["r²SCAN single point, 10 runs (16 atoms): from 8 s (200 k-points, light settings) to 65 s (175 k-points, spin-polarised, light settings) on 4 vCPUs (AMD EPYC), summing to 3.9 min.", "r²SCAN single point, 3 runs (spin-polarised, light settings): from 10 s (16 atoms, 175 k-points) to 65 s (32 atoms, 126 k-points) on 16 vCPUs (AMD EPYC), summing to 1.9 min.", "r²SCAN relaxation (16 atoms, 200 k-points, 5 steps): 29 s on 16 vCPUs (Intel Xeon).", "r²SCAN single point with band energies (16 atoms, 216 k-points, bands at 104 k-points): 10 s on 16 vCPUs (AMD EPYC).", "Together these used 57 vCPU-minutes."]}}